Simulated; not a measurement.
{"formula": "As2SeS2", "space_group": "P2_1/c", "property": "doping limits", "method": {"name": "r²SCAN+rVV10 supercells of the charged native defects, at one k-point, corrected for their size, and set against HSE06's band edges", "program": "VASP 6.6.1, with our DFT code for the band edges and the permittivity, and pydefect 0.10.1 for the correction", "known_error": "Where two crystals' limits differed by 0.75 eV or more, the one with the lower value had reached the higher measured carrier density in 26 of 26 p-type pairs, mostly against three oxides, and 36 of 47 n-type ones, and in wide gaps the limits can be too hopeful by 0.7 eV or more."}, "notes": ["The limits are from vacancies of As, Se and S; interstitial As, Se and S; the antisites S on As, Se on As, As on S and As on Se. Net charges are in brackets, with any spin. With its electrons paired, each is taken at its usual charges. Unpaired electrons are tried where one of those states has a level for them. A listed state needn't be the defect's stable one anywhere in the gap, and at a high charge may include carriers that the host traps beside it. The supercell has 60 atoms, and its images lie 9.5 Å apart. There, at one mean-value k-point, away from Γ, VASP relaxed 32 defect structures with PBEsol, and then, with r²SCAN+rVV10, each defect's best at each charge that it held. A relaxation stops, often at its first step in the second functional, once it is predicted to gain under 4 meV more in the first or 8 meV in the second, and that gain is counted. One that runs out of steps may have up to 50 meV left. The size correction (after Kumagai and Oba) uses a static permittivity of 7.8 to 15.4 by axis.", "A limit is the Fermi level at which the first of these native defects costs nothing, and says nothing of whether a dopant dissolves or is shallow.", "The remaining notes are on the crystal's structure and ground state.", "The gap in r²SCAN+rVV10 is typically 20 to 30% too narrow, by our tests."], "caution": "The crystal's structure or ground state is in some doubt; see the notes after the results.", "structure": {"cell": {"a": 4.483, "b": 9.459, "c": 11.922, "beta": 107.48}, "sites": [["As", "4e", 0.053, 0.1288, 0.2786], ["As", "4e", 0.288, 0.673, 0.9832], ["Se", "4e", 0.1803, 0.0825, 0.6633], ["S", "4e", 0.0603, 0.7044, 0.5987], ["S", "4e", 0.3688, 0.6313, 0.3831]], "relaxed_in": "r²SCAN+rVV10", "starting_structure": "a calculated one from the Materials Project"}, "values": {"host_band_gap_eV": 1.79, "p_type_limit_above_valence_band_eV": -0.06, "n_type_limit_below_conduction_band_eV": -0.05, "growth_for_these_limits": "the best for each doping"}, "ground_state": {"method": "r²SCAN+rVV10", "program": "our DFT code", "energy_above_hull_meV_per_atom": 20, "magnetic_order": "none"}, "notes_on_the_results": {"notes": ["Aligned by the mean electrostatic potential, HSE06's valence-band top lies 0.31 eV below r²SCAN+rVV10's, and its conduction-band bottom 0.25 eV above r²SCAN+rVV10's, whose gap is 1.23 eV with the supercell's settings. The chemical potentials are bounded by the crystal's competing phases, calculated in our DFT code with r²SCAN+rVV10 at 0 K. Any lower form of its own formula is ignored. These energies put the crystal 12 meV per atom above its competing phases of other formulas, which is within the functional's error, so it is taken as level with them, which narrows the chemical potentials' range or fixes them.", "p-type limit: −0.06 eV, counted from the valence-band top into the gap, and so inside the band. Only with the Fermi level there would interstitial As (3+) and Se on As (+) cost nothing. By HSE06's edges that is too near the edge to tell whether p-type doping is hindered. This is with chemical potentials, counted from the elements at 0 K, of −0.35 eV for As, 0.00 eV for Se and −0.05 eV for S, in equilibrium with solid As₂S₃ from the Materials Project and solid As₂Se₂S from our own calculations. The limit depends on how stable solid As₂Se₂S really is, for which only a predicted structure was used.", "In that growth, with the Fermi level at the valence-band top, the formation energies, in the order in which the donors would pin it, are 0.17 eV for interstitial As (3+), 0.06 eV for Se on As (+), 0.18 eV for the S vacancy (2+), 0.11 eV for S on As (+), 0.26 eV for the Se vacancy (2+), 0.73 eV for interstitial As (2+, spin 1/2) and 0.65 eV for the S vacancy (+, spin 1/2). Interstitial As (3+) has 3 S at 2.25 to 2.39 Å, and one As atom has moved 0.8 Å away from it.", "n-type limit: −0.05 eV, counted from the conduction-band bottom into the gap, and so inside the band. Only with the Fermi level there would the As vacancy (3−) and As on S (−) cost nothing. By HSE06's edges that is too near the edge to tell whether n-type doping is hindered. This is with chemical potentials, counted from the elements at 0 K, of −0.12 eV for As, −0.16 eV for Se and −0.21 eV for S, in equilibrium with solid As₂S₃ from the Materials Project and solid As₂Se₂S from our own calculations.", "In that growth, with the Fermi level at the conduction-band bottom, the formation energies, in the order in which the acceptors would pin it, are 0.14 eV for the As vacancy (3−), 0.05 eV for As on S (−), 0.09 eV for As on Se (−), 0.44 eV for the S vacancy (2−), 0.63 eV for the As vacancy (2−, spin 1/2), 1.26 eV for interstitial Se (2−), 1.30 eV for interstitial S (2−), 1.49 eV for the Se vacancy (2−), 1.05 eV for the Se vacancy (−, spin 1/2) and 1.25 eV for the S vacancy (−, spin 1/2). Where a defect costs more at a greater charge, by these energies it never takes that charge with the Fermi level in the gap. Around the As vacancy (3−), its 2 nearest S (at first 2.26 to 2.29 Å away) move about 0.2 Å outwards, and its nearest Se (at first 2.45 Å away) moves about 0.25 Å inwards.", "Interstitial As (5+) and interstitial As (4+) are left out, since each doesn't hold that charge here, and takes electrons from the valence band or from distant atoms. Interstitial S (−) and interstitial Se (−) are left out, since each doesn't hold that charge here, and gives electrons to the conduction band or to distant atoms. Whether a defect holds a charge was tested only in PBEsol or r²SCAN, so a state that is left out might be held with the Fermi level between r²SCAN's band edge and HSE06's. Both limits lie beyond r²SCAN's own band edges, so such a state could pin the Fermi level sooner. A hole or an electron in a wide orbital that is made of a band's own states is taken to move with that band's edge from r²SCAN to HSE06. The formation energies above include that change, which is 0.25 eV for the S vacancy (−, spin 1/2) and 0.51 eV for the Se vacancy (2−).", "The remaining notes are on the crystal's structure and ground state.", "The crystal's relaxation moved far from the starting structure.", "The crystal lies 20 meV per atom above another structure of this formula, one from our own calculations in space group P2_1/c too but with its atoms arranged differently."]}, "run_times": {"this_property": ["Our DFT code, r²SCAN single point (20 atoms, 20 k-points): 13 s on 4 vCPUs (AMD EPYC).", "Our DFT code, r²SCAN single point (20 atoms, 84 k-points): 14 s on 16 vCPUs (AMD EPYC).", "Our DFT code, r²SCAN single point with band energies, 2 runs (20 atoms, 20 k-points): 9 s (bands at 19 k-points) and 15 s (bands at 63 k-points) on 16 vCPUs (AMD EPYC).", "Our DFT code, HSE06 single point with band energies (20 atoms, 45 k-points, bands at 2 k-points): 3.9 min on 32 vCPUs (AMD EPYC).", "Our DFT code, r²SCAN single point with band energies (20 atoms, 48 k-points, bands at 4 k-points): 9 s on 16 vCPUs (AMD EPYC).", "Our DFT code, r²SCAN DFPT Γ-point phonons, permittivity and Born charges with their ground state (20 atoms, 48 k-points, further k-points of its own for the field's response): 2.5 min on 16 vCPUs (AMD EPYC).", "pydefect, finite-size charge corrections, 49 runs: 2 to 4 s each on 4 vCPUs (AMD EPYC), summing to 2.2 min.", "Its runs, timed or not, include those on the perfect crystal, and any on an element, but not those behind its hull of competing phases."]}}